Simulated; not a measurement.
{"formula": "AgMg2AlS4", "space_group": "I-42m", "property": "vacancy", "of": {"defect": "Mg vacancy", "charge": 0}, "method": {"name": "r²SCAN supercell, relaxed in a fixed cell", "program": "dft", "known_error": "In 25 pure metals the vacancy's energy was 0.3 eV from the measured one on average and up to 1.1 eV off, and five vacancies other than O's in compounds with a gap were 0.2 to 1.1 eV too low; no alloy or metallic compound was checked, and of magnetic compounds only two oxides, whose O vacancies were 0.3 and 0.9 eV too high."}, "notes": ["It is in a supercell of 64 atoms that repeats every 11.4 Å.", "In the compound the chemical potential of Mg is at most its element's, and wherever it is lower, the vacancy costs less by as much.", "Only the neutral defect was calculated, though in a crystal with a gap a charged one may cost less.", "The remaining notes are on the crystal's structure and ground state.", "r²SCAN puts Cu's and Ag's filled d levels too high, so such a compound's gap is typically 0.6 to 1.1 eV too narrow, and can close."], "structure": {"cell": {"a": 5.718, "c": 10.754}, "sites": [["Ag", "2a", 0, 0, 0], ["Mg", "4d", 0, 0.5, 0.25], ["Al", "2b", 0, 0, 0.5], ["S", "8i", 0.2264, 0.2264, 0.3772]], "relaxed_in": "r²SCAN", "starting_structure": "a calculated one, made by putting other elements into a structure from the Materials Project or the Crystallography Open Database and relaxing it with the learned potential PET-OMat"}, "values": {"formation_energy_with_its_atom_put_in_its_element_eV": 5.93, "the_same_with_no_atom_moved_eV": 6.08, "element_as": "hcp Mg (space group P6_3/mmc)", "change_of_net_moment_muB": 2.0}, "ground_state": {"method": "r²SCAN", "program": "dft", "energy_above_hull_meV_per_atom": 9, "magnetic_order": "none"}, "notes_on_the_results": {"notes": ["Relaxing moves the nearest atoms: 4 S by 0.03 Å inwards.", "The crystal's gap in r²SCAN is 2.94 eV, and the vacancy leaves 2.0 empty states about 0.1 eV above the valence band. Its filled levels lie up to about 0.1 eV above the valence band.", "A learned potential (PET-OMat) gave DFT its first guess, and found no other low minimum by pushing the atoms around this vacancy. Two further starting structures for DFT had a new bond between two of the vacancy's anions. Those gave no clearly lower form. Also relaxed: the same site from a starting structure with bonded anions, 0.54 eV higher (its largest move is S's 1.26 Å, its shortest new contact is S–S at 2.12 Å and its highest filled level lies about 0.3 eV above the valence band); the same site from a starting structure with bonded anions, 0.70 eV higher (its largest move is S's 0.98 Å and its shortest new contact is S–S at 2.14 Å). A hybrid might put the form with bonded anions lowest, since a functional without exact exchange favours holes that are spread out. HSE with 34.5% exact exchange and spin–orbit coupling puts the Te–Te pair of CdTe's Cd vacancy 0.52 eV under the tetrahedral form (Kavanagh et al., arXiv:2103.00984)."]}, "run_times": {"this_property": ["The learned potential PET-OMat, relaxations of a supercell with a vacancy (63 atoms, 1 defect position): 39 s on 16 vCPUs (AMD EPYC).", "r²SCAN relaxation in a fixed cell, 5 runs (9 k-points): from 21 s (64 atoms, 4 steps) to 47 s (63 atoms, 9 steps) on 16 vCPUs (AMD EPYC), summing to 2.7 min.", "r²SCAN single point, 10 runs (63 atoms, spin-polarised): from 23 s to 56 s (both of those: 9 k-points) on 16 vCPUs (AMD EPYC), summing to 6.2 min.", "r²SCAN single point, 2 runs (8 atoms): 6 s (72 k-points) and 8 s (128 k-points) on 4 vCPUs (AMD EPYC).", "Together these used 2.6 vCPU-hours.", "Its runs, timed or not, include those on the perfect crystal, but not any shared ones behind its element's energy."]}}